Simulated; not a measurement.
{"formula": "Sc12Cu5Sn", "space_group": "Immm", "property": "relaxed structure and formation energy", "method": {"name": "r²SCAN", "program": "dft", "known_error": "On alloys and other crystals with few anions or none in our tests, it missed measured formation enthalpies by 0.05 eV per atom and volumes by 1.5% on average. Its competing phases and elements may have used any of our builds. Put on one zero, their energies agreed within 0.13 meV per atom in nine of ten, but about one magnetic run in fifty ended in another state."}, "notes": ["A learned potential took the relaxation's first steps, and DFT finished it. No distortion of lower symmetry was looked for, except any that an order of spins or orbitals brings, so the crystal may be unstable against one.", "The values with spin–orbit coupling rest on a further run, with no atom moved and the spins started along c. All the others leave it out.", "The hull is built from a list of measured and predicted phases of these elements, in the same method. Most of those were relaxed by a learned potential and then loosely by DFT, which in a few left the potential's cell as it was.", "In our tests the cohesive energies of 22 transition metals missed by 0.4 eV per atom on average, and a compound carries its elements' errors in proportion.", "The states at the Fermi level are averaged over about 0.1 eV.", "A label such as Sc1 counts that element's sites, in the structure's order.", "The formation energy is relative to hcp Sc (ferromagnetic in r²SCAN, unlike the real metal; the moments lower that metal by about 40 meV per Sc atom), fcc Cu and grey Sn.", "Our list of phases has no other structure of this formula, so none was compared.", "r²SCAN puts grey tin, the reference for Sn, about 0.1 eV per atom too far below white tin, the metal (against the real difference in Mehl et al., arXiv:2010.07168). So a metal's formation energy can be about 0.1 eV too high for each Sn atom, as our fit to measured intermetallics also finds, with a wide scatter. That changes its energy above the hull only where elemental Sn is a competing phase."], "caution": "Some of these results are doubtful; see the notes after them.", "structure": {"cell": {"a": 8.874, "b": 8.925, "c": 9.344}, "sites": [["Sc", "8l", 0, 0.2933, 0.3182], ["Sc", "8m", 0.1998, 0, 0.2237], ["Sc", "8n", 0.1807, 0.2821, 0], ["Cu", "2a", 0, 0, 0], ["Cu", "4e", 0.3626, 0, 0], ["Cu", "4j", 0.5, 0, 0.3717], ["Sn", "2c", 0.5, 0.5, 0]], "relaxed_in": "r²SCAN", "before_relaxation": {"source": "a calculated one from the Alexandria database", "space_group": "Immm", "cell": {"a": 8.857, "b": 8.953, "c": 9.414}, "sites": [["Sc", "8l", 0, 0.2917, 0.3178], ["Sc", "8m", 0.1996, 0, 0.2278], ["Sc", "8n", 0.1814, 0.2783, 0], ["Cu", "2a", 0, 0, 0], ["Cu", "4e", 0.3601, 0, 0], ["Cu", "4j", 0.5, 0, 0.3723], ["Sn", "2c", 0.5, 0.5, 0]]}}, "values": {"formation_energy_eV_per_atom": -0.256, "energy_above_hull_meV_per_atom": 27, "cohesive_energy_eV_per_atom": 4.2, "band_gap_eV": 0.0, "states_at_fermi_level_per_eV_per_atom": 0.62, "unenhanced_sommerfeld_coefficient_mJ_per_K2_per_mol_of_atoms": 1.46, "density_g_per_cm3": 4.38, "volume_Å3_per_atom": 20.56, "magnetic_order": "ferromagnetic", "kind_of_order_is_decided_in_this_method": false, "net_moment_μB_per_formula_unit": 0.6, "formation_energy_with_spin_orbit_eV_per_atom": -0.256, "band_gap_with_spin_orbit_eV": 0.0, "states_at_fermi_level_with_spin_orbit_per_eV_per_atom": 0.63, "dimensions_of_bonding": 3, "is_polar": false, "nearest_neighbours_Å": {"Cu–Cu": 2.4, "Sc–Cu": 2.54, "Sc–Sn": 3.12}, "neighbours": {"Sc1": "3 Cu (1 at 2.56 and 2 at 2.79 Å), 1 Sn at 3.12 Å and 9 Sc at 3.26 to 3.40 Å", "Sc2": "3 Cu (1 at 2.54, 1 at 2.74 and 1 at 3.00 Å), 1 Sn at 3.13 Å and 9 Sc at 3.26 to 3.55 Å", "Sc3": "4 Cu (2 at 2.79, 1 at 2.98 and 1 at 2.99 Å), 9 Sc at 3.21 to 3.40 Å and 1 Sn at 3.44 Å", "Cu1": "8 Sc (4 at 2.74 and 4 at 2.98 Å)", "Cu2 and Cu3": "1 Cu at 2.40 to 2.44 Å and 8 Sc at 2.54 to 3.00 Å", "Sn": "12 Sc (4 at 3.12, 4 at 3.13 and 4 at 3.44 Å) [icosahedron]"}, "lowest_mixture_of_other_formulas": [{"formula": "Sc2Cu", "space_group": "Pnma", "share_of_atoms": 0.833, "formation_energy_eV_per_atom": -0.205, "structure_is_by_analogy": true}, {"formula": "Sc5Sn3", "space_group": "P6_3/mcm", "share_of_atoms": 0.111, "formation_energy_eV_per_atom": -0.753, "structure_is_from": "the Materials Project"}, {"formula": "Sc3Sn", "space_group": "P6_3/mmc", "share_of_atoms": 0.056, "formation_energy_eV_per_atom": -0.509, "structure_is_from": "the Materials Project"}], "energy_above_that_mixture_meV_per_atom": 27}, "notes_on_the_results": {"notes": ["The relaxed crystal is itself among the listed phases, one from Alexandria.", "The magnetic order is undecided, since the lowest states are too close to rank with confidence. DFT often gives a metal weak moments that the real one lacks, so this one's may not be real."]}, "run_times": {"relaxation_and_ground_state": ["The learned potential PET-MAD, first guess at the structure, which DFT may not use (18 atoms): 13 s on 4 vCPUs (AMD EPYC).", "r²SCAN single point, 11 runs: from 21 s (18 atoms, 96 k-points, light settings) to 8.4 min (18 atoms, 96 k-points, spin-polarised, light settings) on 4 vCPUs, summing to 25 min.", "r²SCAN single point (18 atoms, 96 k-points, spin-polarised, light settings): 33 s on 16 vCPUs (AMD EPYC).", "r²SCAN relaxation (18 atoms, 108 k-points, spin-polarised, 6 steps): 3.2 min on 4 vCPUs (AMD EPYC).", "r²SCAN single point with band energies (18 atoms, 256 k-points, bands at 102 k-points, spin-polarised): 80 s on 16 vCPUs (AMD EPYC).", "r²SCAN single point with density of states (18 atoms, 4×4×4 k-mesh, 8×8×8 k-mesh for the density of states, spin-polarised): 3.4 min on 4 vCPUs (Intel Xeon Platinum 8124M).", "r²SCAN+SOC single point with density of states (18 atoms, 4×4×4 k-mesh, 8×8×8 k-mesh for the density of states): 8.1 min on 16 vCPUs (AMD EPYC).", "Together these used 4.8 vCPU-hours."]}}